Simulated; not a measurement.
{"formula": "C8H23Cl2N3V", "space_group": "Cc", "property": "Bader charges", "method": {"name": "r²SCAN+rVV10, with Bader's analysis of the density", "program": "our DFT code", "known_error": "In our tests on over 100 crystals, our DFT code's and VASP's mean charges of an element differed by 0.01 e in the median, and by about 0.3 e at most, in perchlorates, where our DFT code's match a calculation with all the electrons."}, "notes": ["Sites are numbered by element in the order of the structure's list, and are given only where an element's atoms differ by 0.05 e or more.", "A Bader charge is not an oxidation state: in a salt it's usually smaller, and in an alloy it also counts how the atoms share the space.", "Our own script averages the atoms' charges, and gives any maximum of the density on a bond between two like atoms of a non-metal or metalloid to those atoms.", "The remaining notes are on the crystal's structure and ground state.", "Without a U, the gap in r²SCAN+rVV10 of a compound with moments on an open d shell can be several times too narrow.", "r²SCAN+rVV10 can choose the wrong magnetic order, or give one to a crystal that really has none."], "caution": "The crystal's structure or ground state is in some doubt; see the notes after the results.", "structure": {"cell": {"a": 16.489, "b": 9.146, "c": 11.818, "beta": 127.44}, "sites": [["N", "4a", 0, 0.0994, 0], ["N", "4a", 0.1127, 0.1493, 0.489], ["N", "4a", 0.2415, 0.0653, 0.9745], ["H", "4a", -0.004, 0.4639, 0.4601], ["H", "4a", 0.0128, 0.3043, 0.5582], ["H", "4a", 0.0272, 0.0699, 0.1008], ["H", "4a", 0.0196, 0.2995, 0.2488], ["H", "4a", 0.0649, 0.3087, 0.0701], ["H", "4a", 0.075, 0.472, 0.327], ["H", "4a", 0.1528, 0.3238, 0.3471], ["H", "4a", 0.1865, 0.4966, 0.6006], ["H", "4a", 0.2065, 0.341, 0.7044], ["H", "4a", 0.1928, 0.2798, 0.8973], ["H", "4a", 0.2131, 0.026, 0.8758], ["H", "4a", 0.2631, 0.3501, 0.6165], ["H", "4a", 0.2971, 0.2662, 0.0824], ["H", "4a", 0.3179, 0.2373, 0.9537], ["H", "4a", 0.3202, 0.132, 0.5646], ["H", "4a", 0.3657, 0.0166, 0.1854], ["H", "4a", 0.3452, 0.4255, 0.4185], ["H", "4a", 0.37, 0.4438, 0.2923], ["H", "4a", 0.3938, 0.0092, 0.0619], ["H", "4a", 0.4062, 0.4142, 0.9173], ["H", "4a", 0.4342, 0.2012, 0.5006], ["H", "4a", 0.4369, 0.2012, 0.8691], ["H", "4a", 0.4662, 0.2084, 0.3827], ["V", "4a", 0.1188, 0.0288, 0.9877], ["C", "4a", 0.0055, 0.3455, 0.4656], ["C", "4a", 0.0863, 0.3536, 0.3414], ["C", "4a", 0.1002, 0.3053, 0.4764], ["C", "4a", 0.1951, 0.3777, 0.6079], ["C", "4a", 0.2635, 0.2221, 0.9768], ["C", "4a", 0.3365, 0.0151, 0.578], ["C", "4a", 0.3989, 0.4683, 0.401], ["C", "4a", 0.491, 0.2402, 0.4883], ["Cl", "4a", 0.0146, 0.1041, 0.7487], ["Cl", "4a", 0.2288, 0.1188, 0.2227]], "relaxed_in": "r²SCAN+rVV10", "starting_structure": "a measured one from the Crystallography Open Database"}, "values": {"mean_charges_e": {"N": -1.13, "H": 0.06, "V": 1.81, "C": 0.2, "Cl": -0.7}, "charges_of_unlike_sites_e": {"H1": 0.01, "H2": 0.03, "H3": 0.42, "H4": 0.01, "H5": 0.04, "H6": 0.0, "H7": 0.02, "H8": 0.01, "H9": 0.02, "H10": 0.04, "H11": 0.43, "H12": 0.01, "H13": 0.05, "H14": 0.03, "H15": 0.03, "H16": 0.05, "H17": 0.02, "H18": 0.05, "H19": 0.02, "H20": 0.04, "H21": 0.03, "H22": 0.01, "H23": 0.05, "C1": -0.02, "C2": -0.02, "C3": 0.46, "C4": -0.01, "C5": 0.28, "C6": 0.31, "C7": 0.31, "C8": 0.28}, "mean_basin_volumes_Å3": {"N": 12.4, "H": 6.8, "V": 9.2, "C": 8.9, "Cl": 33.3}}, "ground_state": {"method": "r²SCAN+rVV10", "program": "our DFT code", "energy_above_hull_meV_per_atom": 114, "magnetic_order": "ferromagnetic", "kind_of_order_is_decided_in_this_method": false}, "notes_on_the_results": {"notes": ["The basins leave out 4% of the cell, where the density is under 0.001 electrons per bohr³.", "The remaining notes are on the crystal's structure and ground state.", "Its volume ends 7% smaller than in the measured structure from which it began. The calculation leaves out thermal and zero-point expansion.", "The magnetic order is undecided, since the lowest states are too close to rank with confidence."]}, "run_times": {"this_property": ["Our DFT code, r²SCAN+rVV10 single point with Bader charges (74 atoms, 4×4×4 k-mesh, spin-polarised): 2.4 min on 16 vCPUs (AMD EPYC)."]}}